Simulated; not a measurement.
{"formula": "ScZrFeIr", "space_group": "F-43m", "property": "orbital make-up of the electronic states", "method": {"name": "r²SCAN, with Löwdin's projections of the states", "program": "our DFT code", "known_error": "In our tests on 61 crystals, our DFT code and VASP agreed within 0.05 eV on a centre and 1 point on a share nine times in ten, but another choice of orbitals often changes a share by 10 to 60% of itself, and typically moves a centre by 0.1 eV, or by 0.3 for an early metal's d and 0.7 for a metal's p."}, "notes": ["Our DFT code projects the states on free atoms' orbitals, made orthogonal by Löwdin's method, and our own script averages over energy, so counts and shares are approximate.", "A shell's centre is the mean energy of the middle 80% of its filled states, over all its element's atoms, and its marks are the means around their 10% and 90% points. Its count includes its share of the bonds, so a formally empty shell has one too.", "Energies are from the Fermi level, and states are counted down to −12 eV, or −17 for Sc 3d and Zr 4d. A shell may have gaps between its marks, so its centre is a mean and needn't be a level. Weight in a distant band can pull a mark far out, and the centre too.", "Densities of states are of both spins, and are converged to about 5%, except beside narrow peaks and in dips. Those at the Fermi level are averaged over about 0.1 eV, so beside a steep edge they take in its tail.", "The rest of the states lies in shells that aren't named, such as most elements' outer s, or in no orbital, as between the atoms. Most metals' empty p shells aren't projected on, so their neighbours' counts and shares take in part of that weight.", "The d shell of Sc is wide enough to take in part of the neighbours' states, so its weight in the filled states and at the Fermi level can be too high.", "These states are calculated without spin–orbit coupling, which would split Ir 5d.", "The remaining notes are on the crystal's structure and ground state.", "r²SCAN puts the magnetic metals Cr, Fe and Co too low in energy beside many of their compounds, so one that has been made can seem unstable, most of all where that element is among its competing phases.", "r²SCAN can give a metal moments that are too large, or that the real one lacks, and can choose the wrong order."], "caution": "The crystal's structure or ground state is in some doubt; see the notes after the results.", "values": {"filled_shells": {"Sc 3d": {"electrons_per_atom": 1.9, "centre_eV": -2.25, "lower_mark_eV": -4.3, "upper_mark_eV": -0.5}, "Zr 4d": {"electrons_per_atom": 3.1, "centre_eV": -2.52, "lower_mark_eV": -4.4, "upper_mark_eV": -0.7}, "Fe 3d": {"electrons_per_atom": 7.0, "centre_eV": -1.24, "lower_mark_eV": -2.9, "upper_mark_eV": -0.4}, "Ir 5d": {"electrons_per_atom": 8.0, "centre_eV": -3.24, "lower_mark_eV": -4.1, "upper_mark_eV": -1.7}}, "states_at_the_fermi_level_per_eV_per_atom": 0.36, "mean_states_per_eV_per_atom_in_ranges_from_the_fermi_level": {"−1.5 to 0 eV": 1.31, "−0.3 to 0 eV": 0.47, "0 to 0.3 eV": 0.39, "0 to 1.5 eV": 0.58}, "shares_at_the_fermi_level_percent": {"Fe 3d": 31, "Zr 4d": 17, "Sc 3d": 12, "Ir 5d": 11, "the rest": 29}, "states_at_the_fermi_level_per_eV_per_atom_of_its_element": {"Sc 3d": 0.17, "Zr 4d": 0.24, "Fe 3d": 0.45, "Ir 5d": 0.16}}, "structure": {"cell": {"a": 6.428}, "sites": [["Sc", "4a", 0, 0, 0], ["Zr", "4b", 0.5, 0.5, 0.5], ["Fe", "4c", 0.25, 0.25, 0.25], ["Ir", "4d", 0.75, 0.75, 0.75]], "relaxed_in": "r²SCAN", "starting_structure": "a calculated one from the Alexandria database"}, "ground_state": {"method": "r²SCAN", "program": "our DFT code", "energy_above_hull_meV_per_atom": 95, "magnetic_order": "antiferromagnetic"}, "notes_on_the_results": {"notes": ["Within 1.5 eV of the Fermi level the density of states, per eV and atom and averaged over about 0.1 eV, is highest (2.24) at −1.45 eV. It stays above half of that from −1.68 to −1.23 eV, which reaches beyond those 1.5 eV. Within 1.5 eV of the Fermi level it is lowest (0.36) at the Fermi level.", "The remaining notes are on the crystal's structure and ground state.", "In its magnetic order, a distortion strains the crystal by up to 0.4%, which is averaged out in the structure that is given."]}, "run_times": {"this_property": ["Our DFT code, r²SCAN single point with density of states (8 atoms, 384 k-points, 2,250-point k-mesh for the density of states, spin-polarised): 53 s on 16 vCPUs (AMD EPYC)."]}}